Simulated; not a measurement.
{"subject": "SiGe with Cd on 3.12% of the Si sites (7.3×10²⁰ cm⁻³)", "series": ["Dopants on 3.12% of the Si sites of SiGe (7.3×10²⁰ cm⁻³)", "Cd on Si in SiGe"], "host": {"name": "SiGe", "space_group": "F-43m", "conventional_vectors_ang": {"a": [5.547, 0.0, 0.0], "b": [0.0, 5.547, 0.0], "c": [0.0, 0.0, 5.547]}, "about": "Its lattice was relaxed beforehand in our DFT code, with r²SCAN. It's an ordered model of an alloy whose real crystals are usually disordered.", "conduction_edge_at": "0.83 of the way from Γ to X", "valence_edge_at": "Γ"}, "cell": {"about": "One neutral dopant in a periodic cell with the undoped lattice, so the dopants form an ordered array, all of them substitutional, with no pairs, clusters or compensating defects. It doesn't show whether so much can be dissolved, or how much of it would be active in a real sample. In particular, one neutral dopant can't form a negative DX centre by taking another's electron.", "formula": "Ge32Si31Cd", "nearest_dopants_apart_ang": 11.1, "vectors_ang": [[11.094, 0.0, 0.0], [0.0, 11.094, 0.0], [0.0, 0.0, 11.094]]}, "structure": {"method": "r²SCAN in VASP 6.6.1 (our patched build), on a k-mesh of 3×3×3, through Γ, with our own optimiser. PBEsol first relaxed 6 starts with no symmetry in a cell of 64 atoms: the dopant on its site, with its neighbours moved out or in, with a bond broken in either of two ways, and shaken. r²SCAN then relaxed the lowest few there, each with the symmetry that it nearly had, and the best once more with no symmetry and a bond stretched. A form with less symmetry is taken only if it's lower by about 0.03 eV. In r²SCAN, a dopant whose valence differs from the replaced atom's began with a moment, and unless one is given lost it, or was lower without it. A hybrid's own relaxation, which wasn't run, might trap a carrier that this leaves free.", "site": "Si site, beside 4 Ge", "point_group": "-43m", "keeps_the_site's_symmetry": true, "dopant's_move_ang": 0.0, "bonds_ang": ["Ge 2.543", "Ge 2.543", "Ge 2.543", "Ge 2.543"], "the_replaced_atom's_bonds_ang": ["Ge 2.402", "Ge 2.402", "Ge 2.402", "Ge 2.402"], "atoms_near_the_dopant_ang": ["Cd 0.000 0.000 0.000", "Ge -1.468 -1.468 -1.468", "Ge -1.468 1.468 1.468", "Ge 1.468 -1.468 1.468", "Ge 1.468 1.468 -1.468", "Si -0.011 2.789 2.789", "Si 0.011 2.789 -2.789", "Si 0.011 -2.789 2.789", "Si -0.011 -2.789 -2.789", "Si 2.789 -0.011 2.789", "Si 2.789 0.011 -2.789", "Si 2.789 2.789 -0.011", "Si 2.789 -2.789 0.011", "Si -2.789 0.011 2.789", "Si -2.789 -0.011 -2.789", "Si -2.789 2.789 0.011", "Si -2.789 -2.789 -0.011"]}, "lattice_strain": {"method": "r²SCAN in VASP 6.6.1 (our patched build): the doped cell's stress, less the undoped cell's and corrected for the plane waves' cutoff and the forces left on its atoms, over the host's stiffness. This is the strain that would free the cell, to first order, averaged over the dopant's orientations. It includes the free carriers' own effect. The bands below are at the undoped lattice, and the gap's further change is the undoped host's under this strain, in r²SCAN.", "known_error": "Against measured lattices, for 17 dopants in Si, Ge, diamond, GaAs, GaSb and two oxides, the median error in the strain over the dopants' density was 0.25 Å³, or 9%, with every sign right, which passed our check. In those oxides, Nb's in SrTiO₃ was 1% too large, and Sn's in In₂O₃ 37% too small. It has no layered host.", "mean_linear_strain_percent": 0.254, "linear_strain_over_the_dopants'_density_ang3": 3.46, "gap's_further_change_eV": 0.012}, "bands": {"method": "Each method is a self-consistent run in VASP 6.6.1 (our patched build) on the structure above, with a Gaussian smearing of 0.08 eV and no spin–orbit coupling. Our own script unfolds its orbitals by projecting them on the host's Bloch states. A doped cell's band edge is where most of the weight of the host's edge state has gone, so the dopant's own states may lie in the gap beyond it. Where the dopant splits degenerate states, an edge or valley is the mean of those that fold onto one k-point of the cell. Changes are from the same cell with no dopant, and an edge's own shift is against the mean potential at the cores of the host's atoms beyond the dopant's neighbours. A share on an atom is that of the weight within all the atoms' spheres. Carriers count as free where over half of their orbital (or 35%, if that gives a whole number of them) lies on the host's few states nearest the edge, or nearly all on its nearest dozen, and the edge itself holds some. Two filled orbitals that share one such state evenly count as one. The plane waves reach 330 eV, with the PAW files Cd_GW, Ge_GW and Si_GW. Levels are from the doped cell's valence edge, and their ranges are over the k-points that were run. The dopant's own are the states with over a quarter of their weight on it, within the energies that were looked at. For these levels, an edge that isn't well defined is taken as the undoped cell's, aligned by the potential at the cores, or, in a cell with no free carriers or partly filled band, as its lowest empty level, if that is higher.", "known_error": "Which of a dopant's carriers are bound, and its own levels, weren't checked against measurements, and one dopant in a cell can't be a mixture of charge states. Mo on 6.25% of In₂O₃'s In sites has no free electrons here in HSE06, though measured Mo-doped films have 2 to 5×10²⁰ cm⁻³. In our tests on F in ZnO and Al in Si, a cutoff of 620 eV with finer grids moved the meta-GGAs' change of gap, Fermi level and mass by at most 1%. For Al in 54 atoms of Si, a finer k-mesh moved HSE06's by 3%, 1% and under 1%. The array's shape matters. For 147 dopants in two shapes of cell, scaled to one concentration, r²SCAN's change of gap differed by a median of 0.012 eV (28% of it), and for one in ten by over 0.04 eV, or more than its own size.", "HSE06, a screened hybrid": {"k_mesh": "2×2×2, shifted off Γ", "spin": "It was started with a moment, and the array's moments are all parallel. An edge's level is the two spins' mean.", "outcome": "The dopant mixes so strongly with the host's valence band that its holes are neither clearly free nor clearly bound, so they are given no number, Fermi level or mass.", "moment_bohr_magnetons": {"in_the_dopant's_sphere": 0.16, "in_its_neighbours'": 0.47}, "undoped_gap_eV": 1.091, "conduction_edge": {"shift_eV": 0.067, "weight_kept_percent": 97, "on_the_dopant_percent": 0.9, "minority_spin_over_majority_eV": 0.014}, "valence_edge": {"note": "It isn't well defined, since the dopant spreads its weight over levels that lie well apart.", "split_in_the_minority_spin_between": [{"shift_eV": -0.436, "weight_percent": 42}, {"shift_eV": 0.596, "weight_percent": 56}]}, "gap_between_the_cell's_filled_and_empty_bands_at_the_k_points_run_eV": -0.368, "next_valleys": [{"band": "conduction", "at": "L", "from_the_edge_when_undoped_eV": 0.427, "change_eV": 0.02}], "impurity_bands_in_the_gap": [{"spin": "minority", "range_at_its_few_k_points_eV": [0.23, 0.6], "on_the_dopant_percent": 13, "on_its_neighbours_percent": 33, "can_hold_electrons": 2}], "energies_looked_at_eV": [-0.9, 3.6], "notes": ["The cell's own gap is negative, as its filled and empty bands overlap.", "Its k-mesh is too coarse to give a wide band's mean level or filling, and may part one such band into several entries."]}, "r²SCAN, a meta-GGA": {"k_mesh": "6×6×6, shifted off Γ", "spin": "It was started with a moment, and lost it.", "outcome": "The dopant mixes so strongly with the host's valence band that its holes are neither clearly free nor clearly bound, so they are given no number, Fermi level or mass.", "undoped_gap_eV": 0.774, "conduction_edge": {"shift_eV": 0.075, "weight_kept_percent": 97, "on_the_dopant_percent": 0.9}, "valence_edge": {"note": "It isn't well defined, since the dopant spreads its weight over levels that lie well apart.", "split_between": [{"shift_eV": -0.528, "weight_percent": 29}, {"shift_eV": 0.353, "weight_percent": 69}]}, "next_valleys": [{"band": "conduction", "at": "L", "from_the_edge_when_undoped_eV": 0.421, "change_eV": 0.017}], "impurity_bands_in_the_gap": [{"mean_eV": 0.11, "range_eV": [-0.07, 0.35], "filled_percent": 31, "on_the_dopant_percent": 11, "on_its_neighbours_percent": 29, "can_hold_electrons": 2}], "energies_looked_at_eV": [-1.0, 3.2], "notes": ["It may also have a state with a moment, as another method does. Their energies weren't compared."]}, "TASK, a meta-GGA made for band gaps": {"k_mesh": "6×6×6, shifted off Γ", "spin": "It was started with a moment, and the array's moments are all parallel. An edge's level is the two spins' mean.", "outcome": "The dopant mixes so strongly with the host's valence band that its holes are neither clearly free nor clearly bound, so they are given no number, Fermi level or mass.", "undoped_gap_eV": 1.105, "conduction_edge": {"shift_eV": 0.077, "weight_kept_percent": 96, "on_the_dopant_percent": 0.8, "split_in_the_minority_spin_between": [{"shift_eV": 0.065, "weight_percent": 87}, {"shift_eV": 0.212, "weight_percent": 9}], "minority_spin_over_majority_eV": 0.002}, "valence_edge": {"note": "It isn't well defined, since the dopant spreads its weight over levels that lie well apart.", "split_in_the_minority_spin_between": [{"shift_eV": -0.581, "weight_percent": 29}, {"shift_eV": 0.39, "weight_percent": 69}]}, "next_valleys": [{"band": "conduction", "at": "L", "from_the_edge_when_undoped_eV": 0.541, "change_eV": 0.017}], "impurity_bands_in_the_gap": [{"spin": "majority", "mean_eV": 0.1, "range_eV": [-0.09, 0.37], "filled_percent": 36, "on_the_dopant_percent": 11, "on_its_neighbours_percent": 29, "can_hold_electrons": 1}, {"spin": "minority", "mean_eV": 0.13, "range_eV": [-0.06, 0.39], "filled_percent": 26, "on_the_dopant_percent": 12, "on_its_neighbours_percent": 29, "can_hold_electrons": 1}], "energies_looked_at_eV": [-1.0, 3.6]}, "LAK, a meta-GGA made for gaps and bonding": {"k_mesh": "6×6×6, shifted off Γ", "spin": "It was started with a moment, and the array's moments are all parallel. An edge's level is the two spins' mean.", "outcome": "The dopant mixes so strongly with the host's valence band that its holes are neither clearly free nor clearly bound, so they are given no number, Fermi level or mass.", "moment_bohr_magnetons": {"cell": 1.65, "in_the_dopant's_sphere": 0.15, "in_its_neighbours'": 0.42}, "undoped_gap_eV": 1.112, "conduction_edge": {"shift_eV": 0.068, "weight_kept_percent": 97, "on_the_dopant_percent": 0.9, "minority_spin_over_majority_eV": 0.013}, "valence_edge": {"note": "It isn't well defined, since the dopant spreads its weight over levels that lie well apart.", "split_in_the_minority_spin_between": [{"shift_eV": -0.417, "weight_percent": 43}, {"shift_eV": 0.523, "weight_percent": 55}]}, "next_valleys": [{"band": "conduction", "at": "L", "from_the_edge_when_undoped_eV": 0.451, "change_eV": 0.018}], "impurity_bands_in_the_gap": [{"spin": "minority", "mean_eV": 0.28, "range_eV": [0.12, 0.52], "filled_percent": 12, "on_the_dopant_percent": 15, "on_its_neighbours_percent": 34, "can_hold_electrons": 2}], "energies_looked_at_eV": [-1.0, 3.4]}}, "run_times": ["PBEsol relaxation of a doped cell in VASP, 6 runs (64 atoms): 192 to 616 s each on 8 vCPUs (AMD EPYC, Intel Xeon).", "r²SCAN relaxation of a doped cell in VASP, 2 runs (64 atoms): 479 to 587 s each on 16 vCPUs (AMD EPYC).", "r²SCAN relaxation of a doped cell in VASP (64 atoms): 714 s on 32 vCPUs (Intel Xeon).", "r²SCAN bands of the doped cell in VASP (64 atoms): 625 s on 16 vCPUs (Intel Xeon).", "r²SCAN stress of the doped cell in VASP (64 atoms): 1,282 s on 16 vCPUs (Intel Xeon).", "r²SCAN stress of the undoped cell in VASP (64 atoms): 574 s on 16 vCPUs (AMD EPYC).", "r²SCAN bands of the doped cell in VASP (64 atoms): 1,427 s on 32 vCPUs (Intel Xeon).", "r²SCAN bands of the undoped cell in VASP (64 atoms): 525 s on 16 vCPUs (AMD EPYC).", "r²SCAN bands of the undoped cell with carriers in a uniform background in VASP (64 atoms): 439 s on 16 vCPUs (AMD EPYC).", "TASK bands of the doped cell in VASP (64 atoms): 651 s on 32 vCPUs (Intel Xeon).", "TASK bands of the undoped cell in VASP (64 atoms): 592 s on 16 vCPUs (AMD EPYC).", "TASK bands of the undoped cell with carriers in a uniform background in VASP (64 atoms): 456 s on 16 vCPUs (AMD EPYC).", "LAK bands of the doped cell in VASP (64 atoms): 859 s on 32 vCPUs (AMD EPYC).", "LAK bands of the undoped cell in VASP (64 atoms): 496 s on 16 vCPUs (AMD EPYC).", "LAK bands of the undoped cell with carriers in a uniform background in VASP (64 atoms): 625 s on 16 vCPUs (AMD EPYC).", "HSE06 bands of the doped cell in VASP (64 atoms): 3,817 s on 32 vCPUs (AMD EPYC).", "HSE06 bands of the undoped cell in VASP (64 atoms): 1,077 s on 32 vCPUs (AMD EPYC).", "HSE06 bands of the undoped cell with carriers in a uniform background in VASP (64 atoms): 1,308 s on 32 vCPUs (Intel Xeon)."]}